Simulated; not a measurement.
{"step": "MoCp(CO)2(NO)* → Mo(cyclo[CCHCHCHCH])(CO)2(NO)* + H*", "covered_by": "CO*, 11 in the cell, or 6.6 a nm²", "abbreviations": {"Cp": "cyclopentadienyl, C5H5"}, "face": "Mo(321)", "about": "Part of a network of reactions for the thermal atomic layer deposition of Mo on itself. The slab was cut from the crystal at rev-vdW-DF2's lattice (a = 3.149 Å), and is 8.2 Å thick, with its lowest 45% of atoms held. It has narrow (110) terraces, between close-packed steps. In rev-vdW-DF2's tests of this slab with Cl, CO and an adatom, a finer k-mesh than the energies' moved an energy of adsorption by up to 0.02 eV (0.9%), a wider cell (where the site was the same) by 0.010 eV (0.5%), and more held layers by 0.007 eV (0.4%), where the percentages are of those energies' mean size.", "method": "Plane-wave PAW DFT in our DFT code. rev-vdW-DF2 made the structures and vibrations, from starts that learned potentials proposed, and r²SCAN+rVV10, optB88-vdW and RPBE are single points on those structures. optB88-vdW is close kin to rev-vdW-DF2, so their agreement shows little. RPBE has no dispersion, so it binds large fragments too weakly, to the slab and to each other. A star marks what is adsorbed. Energies are electronic, with no zero-point energy unless they say so. PET-MAD ran with D3 dispersion. The slab is Mo99, with its lowest 45 atoms held, in a cell of 1.67 nm² by 25 Å, with a dipole correction. Its k-mesh is 2×2 shifted for structures and 2×2 shifted for energies, which are extrapolated from a Gaussian smearing of 0.2 eV. Each energy had a search for lower electronic states. rev-vdW-DF2's also tested for a magnet, and the other methods have spin only where it found one. In a bond or a structure the slab's atoms are marked (s) and the layer's (l), and z is from the slab's highest atom under the layer alone. Atoms count as bonded within 1.22 times the sum of their covalent radii plus 0.1 Å, and hollows of different stacking aren't told apart. Wavenumbers are with the slab held still, so by the reduced mass the stretch of a bond to one of its atoms is too low, by up to about half where that atom is much the lighter. The layer is held still too, so the stretch of a heavy atom's bond to one of its light atoms can be several times too low. The layer's copies are spectators, and whatever the equation names is added to them. Every structure has that same count, which stay whole on the slab but are arranged anew, and its energy is taken against the layer alone, as its own search arranged it, which needn't be the lowest way. What is added can squeeze the spectators into the rest of a small cell, which can cost more than on a wide face at this coverage. Only a metal atom that is added, bare or in a complex, may bond to spectators, and not if one of its ligands is their like. Any other bond to one counts as another species, and so as another step. Whether such a layer would form, or last at a process's temperature, isn't tested here. Each reactant and product is at its lowest found, in a cell of its own with the whole layer. But MoCp(CO)2(NO)* was sought by landing the free molecule, so a lower form may lie behind a barrier. A path may pass through such a form, and the values still count from the given one.", "the_layer_alone_in_rev-vdW-DF2": {"copies_by_their_bonds": {"C to 4 Mo; O to 1 Mo": 5, "C to 3 Mo; O to 2 Mo": 4, "C to 2 Mo; O to 1 Mo": 1, "C to 3 Mo; O to 1 Mo": 1}}, "search": "The learned potential PET-MAD began 18 scans and 40 guesses with the bonds half made, tried tops in 64 further arrangements of the spectators, and refined the lowest. DFT tried 3 of its lowest paths, and a lower one may exist. Moves between sites, of the spectators too, are taken to be faster than the step.", "known_errors": ["Against 15 barriers of small molecules on Ru, Rh, Ir and NiAl, derived from measurements (three are those of functionals that match molecular beams, one of them RPBE), the mean absolute error was 0.41 eV (46% of the mean size) in rev-vdW-DF2, 0.50 (55%) in r²SCAN+rVV10, 0.35 (39%) in optB88-vdW and 0.16 (18%) in RPBE. On average rev-vdW-DF2 put the 7 from the gas 0.56 eV (77%) too low, the 5 splittings on the surface 0.29 eV (31%) too low and the 3 recombinations 0.28 eV (22%) too high. In rev-vdW-DF2, 29 differences between them of over 0.2 eV (0.87 on average) were 58% off, and 86% had the right sign. So rev-vdW-DF2 missed our pass mark (0.2 eV and 25%, with differences under 50% off and 85% right in sign). RPBE met it. Trends between faces are barely tested. No measured case had a halogen, a precursor or a large ligand, or was on Mo or a silicide.", "In all 26 whole reactions that were checked against tabulated enthalpies (of metal halides, carbonyls and RuO₄), all four methods put the way from the gaseous precursor to the film too far uphill, by a mean 1.6 to 1.9 eV a molecule (47% to 57% of the mean size). Their spread doesn't show this error, and how it's shared among the steps is unknown.", "That check is of clean faces. Among spectators only two values were checked, water's binding among O on Ru and CO's barrier to burning among O on Rh (with 0.44 of a layer, against the measured 0.5), and the mean absolute error was 0.18 eV (20% of the mean size) in rev-vdW-DF2, 0.33 (37%) in r²SCAN+rVV10, 0.18 (21%) in optB88-vdW and 0.27 (30%) in RPBE. These are too few for a pass.", "A lower arrangement may exist. A fragment that is no step's reactant has seldom had such a start.", "Of 161 random states and tops on covered faces, a search twice as long from another seed found one lower by over 0.1 eV for 29 (18%), by 1.12 eV at most, and only a higher one for 25. It found one for 1 of the 2 that had none.", "In 14 random cases with no spin in the narrower cells, VASP's r²SCAN+rVV10 gave the saddles' heights over their two ends within 0.008 eV of this program's on average (1.0% of their mean size), and 0.04 eV at worst."], "outcome": "The top is a saddle that was converged on DFT's forces, with a negative curvature along its mode. DFT relaxations from its two sides gave the structures before and after it. Those could stop at 0.05 eV/Å, so either may be a shelf and no true minimum.", "top_above_the_reactants_eV": {"covered": {"rev-vdW-DF2": 1.78, "r²SCAN+rVV10": 1.9, "optB88-vdW": 1.77, "RPBE": 1.9, "range": "0.13 eV, 7% of their mean size (0.13 eV without RPBE)"}, "clean": {"rev-vdW-DF2": 1.18, "r²SCAN+rVV10": 1.33, "optB88-vdW": 1.32, "RPBE": 1.38}}, "top_above_the_free_molecule_eV": {"covered": {"rev-vdW-DF2": -3.22, "r²SCAN+rVV10": -3.61, "optB88-vdW": -2.96, "RPBE": 0.4, "range": "4.01 eV, 157% of their mean size (0.65 eV without RPBE)", "signs": "differ, but only by RPBE's"}, "clean": {"rev-vdW-DF2": -5.13, "r²SCAN+rVV10": -5.75, "optB88-vdW": -4.75, "RPBE": -1.9}}, "rise_of_the_top_from_the_clean_face_eV": {"rev-vdW-DF2": 1.92, "r²SCAN+rVV10": 2.14, "optB88-vdW": 1.78, "RPBE": 2.29, "range": "0.51 eV, 25% of their mean size (0.36 eV without RPBE)", "signs": "agree"}, "entrance": "PET-MAD pressed the molecule through the layer onto the slab and lifted it off in several ways, and DFT relaxed only the highest point of the lowest one or two, with the height of its centre held and springs that keep its bonds from stretching far, which can raise it. A point whose layer then moved by over 0.8 Å is passed over, so the easiest way in may be lower. It lay 3.9 Å from the slab, and at -0.30 eV against the free molecule in rev-vdW-DF2. So no clear barrier over the gas was seen, but the potential may hide one further in. The layer moved by up to 0.3 Å in that relaxation, so a point further in may lie higher.", "rates": {"about": "By transition-state theory, at kT/h over the highest in free energy of the top and the two sides, with no tunnelling, diffusion or count of equivalent paths. Where two fragments meet, a constant is per site, and is to be multiplied by both coverages. The adsorbate's atoms vibrate harmonically on a rigid slab, with imaginary modes and those under 50 cm⁻¹ raised to that, which understates the entropy of what is loosely bound. They leave out the layer's own vibrations and the entropy of its arrangements. The products apart have no energy here, so no rise to them is counted.", "°C": [200, 300, 400], "forward": {"rev-vdW-DF2_zero_point_change_to_the_top_eV": -0.16, "rev-vdW-DF2_prefactor_over_the_top_at_300_°C_per_s": "1.9e+12", "log10_rate_constant_per_s": {"rev-vdW-DF2": [-5.0, -1.9, 0.2], "r²SCAN+rVV10": [-6.4, -3.1, -0.7], "optB88-vdW": [-4.9, -1.9, 0.3], "RPBE": [-6.3, -3.0, -0.7], "range": [1.5, 1.2, 1.0], "range_without_RPBE": [1.5, 1.2, 1.0]}}, "from_the_gas": {"about": "Of an ideal gas that is trapped at every collision, and then either leaves or takes this step, on 15 sites a nm². It assumes a free way to where the path begins, which may be a ready hole in the layer, so the real chance may be orders of magnitude lower.", "collisions_per_site_and_s_at_10_Pa": [5100.0, 4700.0, 4300.0], "log10_chance_per_collision_if_the_way_in_is_free": {"rev-vdW-DF2": [0.0, 0.0, 0.0], "r²SCAN+rVV10": [0.0, 0.0, 0.0], "optB88-vdW": [0.0, 0.0, 0.0], "RPBE": [-11.9, -11.5, -11.1], "range": [11.9, 11.5, 11.1], "range_without_RPBE": [0.0, 0.0, 0.0]}}}, "in_rev-vdW-DF2": {"apart": {"MoCp(CO)2(NO)*": "Mo to 5 Mo; C to 3 Mo; O to 2 Mo; C to 4 Mo; O to 3 Mo; N to 3 Mo; O to 1 Mo"}, "along_the_path": {"before": {"eV_against_the_top_on_the_structures_mesh": -1.55, "parting_C2–H3_Å": 1.09, "bonded": "Mo to 5 Mo; C to 3 Mo; O to 2 Mo; C to 4 Mo; O to 3 Mo; N to 3 Mo; O to 1 Mo"}, "top": {"eV_against_the_top_on_the_structures_mesh": 0.0, "parting_C2–H3_Å": 1.7, "bonded": "Mo to 5 Mo; C to 1 Mo; H to 1 Mo; C to 3 Mo; O to 2 Mo; C to 4 Mo; O to 3 Mo; N to 3 Mo; O to 1 Mo"}, "after": {"eV_against_the_top_on_the_structures_mesh": -0.3, "parting_C2–H3_Å": 2.67, "bonded": "Mo to 5 Mo; C to 1 Mo; H to 2 Mo; C to 3 Mo; O to 2 Mo; C to 4 Mo; O to 3 Mo; N to 3 Mo; O to 1 Mo"}}, "at_the_top": {"bonds_to_the_slab_Å": {"Mo1–Mo(s)": [2.85, 2.91, 2.98, 3.06, 3.17], "C2–Mo(s)": [2.19], "H3–Mo(s)": [1.74], "C12–Mo(s)": [2.12, 2.16, 2.36], "O13–Mo(s)": [2.08, 2.19], "C14–Mo(s)": [2.21, 2.22, 2.24, 2.35], "O15–Mo(s)": [2.2, 2.2, 2.21], "N16–Mo(s)": [2.13, 2.17, 2.29], "O17–Mo(s)": [2.02]}, "own_bonds_Å": {"Mo1–C2": 2.23, "Mo1–C4": 2.31, "C2–C4": 1.45, "Mo1–C6": 2.37, "C4–C6": 1.42, "Mo1–C8": 2.4, "C6–C8": 1.43, "Mo1–C10": 2.34, "C2–C10": 1.45, "C8–C10": 1.42, "Mo1–C12": 2.13, "C12–O13": 1.4, "Mo1–C14": 2.06, "C14–O15": 1.42, "Mo1–N16": 2.05, "N16–O17": 1.38}, "bader_charge_e": -3.46, "bader_charges_e": {"Mo1": 1.32, "C2": -0.32, "C4": -0.11, "C6": -0.11, "C8": -0.11, "C10": -0.12, "C12": -0.39, "O13": -1.02, "C14": -0.5, "O15": -1.06, "N16": -0.74, "O17": -0.59}, "work_function_eV": {"the_layer_alone": 5.54, "with_it": 5.11}, "wavenumbers_cm-1": "728i 101 126 147 149 180 196 231 272 310 322 325 347 366 382 387 413 426 432 461 472 513 521 573 581 611 617 661 809 814 822 838 847 874 896 910 921 1002 1035 1055 1104 1175 1279 1330 1386 1396 1759 3129 3135 3142 3149", "to_the_nearest_spectators_Å": ["H3–C(l) 2.42", "O17–O(l) 2.94", "O13–O(l) 3.01"], "structure_Å": "Mo1 0.00 0.00 1.05; C2 0.08 -1.87 2.25; H3 -0.13 -3.53 1.96; C4 -1.10 -1.17 2.71; H5 -2.13 -1.47 2.53; C6 -0.70 0.06 3.31; H7 -1.36 0.84 3.68; C8 0.73 0.10 3.33; H9 1.34 0.91 3.72; C10 1.20 -1.09 2.73; H11 2.25 -1.37 2.63; C12 1.87 0.47 0.14; O13 3.02 0.29 0.92; C14 -1.26 -1.18 -0.07; O15 -1.89 -2.36 0.41; N16 -0.89 1.82 0.71; O17 -1.41 2.71 1.62; Mo(s) 0.12 -0.84 -1.81; Mo(s) -1.96 0.77 -0.87; Mo(s) 0.52 2.14 -0.85; Mo(s) 2.50 -1.54 -0.17; Mo(s) 0.22 -2.97 0.35; Mo(s) 2.47 0.59 -1.93; Mo(s) 4.78 0.05 -0.16; Mo(s) -2.30 -2.16 -1.76; Mo(s) -2.14 -4.46 -0.18; Mo(s) -1.88 3.73 -0.06; C(l) -0.06 -5.83 1.22; O(l) -2.79 5.25 1.06; O(l) 5.47 2.03 0.91"}}, "doubts": ["Some of these results are doubtful; see the notes after them."], "notes_on_the_results": {"doubts": ["On PET-MAD 11 of 64 starts of MoCp(CO)2(NO)* on the clean face broke up, so it may split as it lands. Its state is only the lowest that stayed whole."]}, "run_times": ["a search for a fragment's layers with the learned potential PET-MAD (161 atoms): 7,889 s on 16 vCPUs (Intel Xeon).", "anneals by molecular dynamics, and relaxations with a learned potential, and not DFT (121 atoms): 131 s on one shared H100.", "relaxations with a learned potential, and not DFT (121 atoms): 2 s on one shared H100.", "rev-vdW-DF2 relaxation of a slab in our DFT code, 4 runs (121 atoms): 196 to 628 s each on 16 vCPUs (AMD EPYC, Intel Xeon).", "rev-vdW-DF2 single point on a slab in our DFT code, with a search for lower electronic states, 3 runs (121 to 138 atoms): 66 to 686 s each on 16 vCPUs (AMD EPYC, Intel Xeon).", "a search for a fragment's poses with the learned potential PET-MAD (116 atoms): 891 s on 16 vCPUs (AMD EPYC).", "a search for a step's saddles with the learned potential PET-MAD, 2 runs (116 to 138 atoms): 1,132 to 1,388 s each on 16 vCPUs (AMD EPYC, Intel Xeon).", "a search for a fragment's poses among spectators with the learned potential PET-MAD (138 atoms): 1,408 s on 16 vCPUs (Intel Xeon).", "rev-vdW-DF2 search for a saddle and its ends in our DFT code, with the learned potential PET-MAD choosing the steps (138 atoms): 4,501 s on 16 vCPUs (Intel Xeon).", "r²SCAN+rVV10 single point on a slab in our DFT code, with a search for lower electronic states, 2 runs (121 to 138 atoms): 270 to 652 s each on 16 vCPUs (AMD EPYC, Intel Xeon).", "optB88-vdW single point on a slab in our DFT code, with a search for lower electronic states, 2 runs (121 to 138 atoms): 76 to 100 s each on 16 vCPUs (AMD EPYC, Intel Xeon).", "RPBE single point on a slab in our DFT code, with a search for lower electronic states, 2 runs (121 to 138 atoms): 57 to 84 s each on 16 vCPUs (AMD EPYC, Intel Xeon).", "rev-vdW-DF2 force constants of an adsorbate by finite differences in our DFT code, 3 runs (138 atoms): 1,457 to 2,465 s each on 16 vCPUs (AMD EPYC, Intel Xeon)."]}